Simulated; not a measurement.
{"formula": "MgO", "space_group": "Fm-3m", "property": "barrier to an ion's migration", "of": {"ion": "O", "charge": -2, "mechanism": "vacancy", "path": "the easiest"}, "method": {"name": "r²SCAN in a supercell, on paths from nudged elastic bands in the learned potential PET-MAD", "program": "The DFT code, with UPET 0.3.1 and ASE 3.30 for the paths", "known_error": "For doubly charged ions in crystals without moments we have compared only four barriers with measurements, which plain r²SCAN missed by 0.1 to 0.3 eV, three of them too low."}, "notes": ["The barrier is the least energy, above the lowest form of one isolated vacancy, at which the hops that were found join into an endless path. The energy to make the vacancy, its binding to other defects, and zero-point motion are left out.", "The supercell has 54 atoms and repeats every 8.9 Å, with the crystal's lattice held. The vacancy is made by removing O²⁻, against a uniform background charge, so no polaron goes with it.", "The potential's own values come from structures that the learned potential PET-MAD relaxed and DFT didn't. The potential was trained on r²SCAN, and has no notion of charge.", "Within one search, any second potential only recalculates the energies, with no atom moved, and its figures aren't given here.", "Fixed settings of the search for hops, unless a run says otherwise: BFGS relaxes the defect's forms to 0.015 eV/Å or for 150 steps, whichever comes first. A band starts with 5 to 9 images between its ends, and has springs of 1 eV/Å² and the improved tangent. FIRE moves it to 0.3 eV/Å or for 25 steps, and then, with its top image climbing and looser limits for the others, to 0.04 eV/Å or for 80 steps. A band that passes a resting place is split there. A top image that hasn't settled is then moved on its own, by BFGS. A hop is given up if its ends relax to other places, if over 0.12 eV/Å is left on its top image, or if an atom jumps over 2.2 Å between images. In a larger cell BFGS relaxes each form and saddle to 0.01 eV/Å or for 110 steps, with a saddle kept from moving along its band. Any band still running 120 minutes into the search is stopped, and so is any relaxation at 180 minutes.", "Fixed settings of DFT's correction of a hop: it takes up to 10 quasi-Newton steps, which start from the potential's force constants and move no atom over 0.2 Å. They end once the next is predicted to change the energy by under 0.02 eV, or 0.06 after the last that is allowed, and that change is added. A saddle whose first forces reach 0.15 eV/Å (rms) is also tested by a step off it.", "The remaining notes are on the crystal's structure and ground state.", "The gap in r²SCAN is typically 20 to 30% too narrow, by our tests."], "caution": "Some of these results are doubtful; see the notes after them.", "values": {"barrier_eV": 2.32, "path_crosses_the_crystal": "in all three directions", "hops_calculated_in_DFT": [{"between": "two O sites", "length_Å": 2.97, "direction": "along ⟨110⟩", "saddle_above_the_lowest_form_eV": 2.32}], "neighbours_of_the_moving_ion": {"at_the_limiting_saddle": "2 Mg at 1.80 Å, 4 more Mg at 2.54 to 2.57 Å and 4 O at 2.69 Å", "nearest_other_atom_there": "O at 3.35 Å", "nearest_Mg_there_had_they_not_moved": "1.49 Å", "nearest_Mg_when_it_is_on_its_lattice_site": "6 at 2.10 Å"}, "by_the_learned_potential_alone": {"barrier_without_size_correction_eV": null, "energies_along_the_limiting_hop_without_size_correction_eV": [0.0, 0.99, 3.34, 5.45, 3.73, 1.27, 0.0], "limiting_hop_bows_by_Å": 0.0}}, "structure": {"cell": {"a": 4.204}, "sites": [["Mg", "4a", 0, 0, 0], ["O", "4b", 0.5, 0.5, 0.5]], "relaxed_in": "r²SCAN", "starting_structure": "a measured one from the Crystallography Open Database"}, "ground_state": {"method": "r²SCAN", "program": "dft", "energy_above_hull_meV_per_atom": 0, "magnetic_order": "none"}, "notes_on_the_results": {"notes": ["The barrier isn't corrected for the strain between the defect and its periodic copies, which is often worth 0.1 eV. The potential's correction, from a cell of 324 atoms (15.4 Å), wasn't applied, since the potential is too far from r²SCAN here. By a sum over point charges, the charge's interaction with its copies makes the barrier too high by about 1.1 eV divided by the static permittivity, which wasn't calculated.", "On the potential's vacancy and saddle, r²SCAN found forces of 1.44 eV/Å (rms). Relaxing them in r²SCAN moved atoms by up to 0.22 Å. That took 2 steps for the vacancy and 8 steps for the saddle.", "The potential's own barrier has no value, since the top of a hop that may decide the barrier changes from 5.45 to 4.39 eV between supercells of 54 and 324 atoms. Taken as they stand, its energies give 5.45 eV in this supercell. The potential's own barrier is rough, as any over 3 eV is, since a potential learns few cells that are so squeezed.", "The search follows a limited number of forms and hops, and can miss a lower path. Of 2 candidate hops, 1 was followed to a saddle.", "The remaining notes are on the crystal's structure and ground state.", "Learned potentials relaxed some other structures of this formula and put them higher, and DFT didn't calculate them, so one may still be lower."]}, "run_times": {"this_property": ["The learned potential PET-MAD, relaxations and nudged elastic bands for a vacancy's hops (53 atoms, at least 1 path, minima and saddles relaxed again with 323 atoms): 2.1 min on 16 vCPUs (AMD EPYC).", "The learned potential PET-MAD, finite-difference Hessian to precondition DFT's steps, 2 runs (53 atoms): 41 to 51 s each on 4 vCPUs (AMD EPYC).", "r²SCAN single point, 12 runs (53 atoms, 1 k-point, charged cell): 10 to 18 s each on 4 vCPUs (Intel Xeon), summing to 2.6 min.", "Together these used 51 vCPU-minutes."]}}